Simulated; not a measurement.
{"formula": "CaMnAl11", "space_group": "C2/m", "property": "plasma frequency and Fermi velocity", "method": {"name": "r²SCAN", "program": "The DFT code and BoltzTraP2 26.3.1", "known_error": "In our tests on 28 metals, its plasma frequencies missed the measured ones by 13% in the median and were mostly too high, most of all in the magnets Fe and FeSn, at 1.7 and 2.6 times the measured."}, "notes": ["BoltzTraP2 interpolated the bands from 2728 irreducible k-points. The sums over the Fermi surface are at 300 K, without spin–orbit coupling. The plasma frequency is Drude's, unscreened. All electrons are taken to have one mean free path λ, which isn't calculated. Correlations that make electrons heavier are left out.", "These are the figures of the magnetic order that is given, and can change much with that order.", "The remaining notes are on the crystal's structure and ground state.", "r²SCAN can give a metal moments that are too large, or that the real one lacks, and can choose the wrong order."], "values": {"plasma_frequency_eV": 4.36, "rms_fermi_velocity_1e5_m_per_s": 5.6, "resistivity_times_mean_free_path_1e-16_ohm_m2": 15.7, "lowest_plasma_frequency_eV": 2.93, "highest_plasma_frequency_eV": 5.13, "resistivity_times_mean_free_path_along_best_axis_1e-16_ohm_m2": 11.7, "resistivity_times_mean_free_path_along_worst_axis_1e-16_ohm_m2": 30.0}, "structure": {"cell": {"a": 5.215, "b": 12.85, "c": 7.034, "beta": 110.7}, "sites": [["Ca", "2a", 0, 0, 0], ["Mn", "2d", 0, 0.5, 0.5], ["Al", "2c", 0, 0, 0.5], ["Al", "4e", 0.25, 0.25, 0], ["Al", "8j", 0.1052, 0.3911, 0.2261], ["Al", "8j", 0.189, 0.1736, 0.36]], "relaxed_in": "r²SCAN", "starting_structure": "a calculated one from the Alexandria database"}, "ground_state": {"method": "r²SCAN", "program": "dft", "energy_above_hull_meV_per_atom": 21, "magnetic_order": "antiferromagnetic"}, "notes_on_the_results": {"notes": ["The plasma frequency is 5.13 eV at 5° from a, 4.70 at 5° from the normal to the ab plane and 2.93 along b, with a root mean square of 4.36. On their own k-mesh, these sums have 0.39 states per eV and atom at the Fermi level.", "The resistivity times λ is 11.7 × 10⁻¹⁶ Ω m² at 9° from a, 13.8 at 9° from the normal to the ab plane and 30.0 along b, with a harmonic mean of 15.7."]}, "run_times": {"this_property": ["r²SCAN single point with band energies, 14 runs (26 atoms, 240 k-points, spin-polarised): from 38 s (bands at 62 k-points) to 2.3 min (bands at 534 k-points) on 16 vCPUs, summing to 18 min.", "BoltzTraP2, band interpolation and Boltzmann transport, 5 runs (26 atoms): from 6 s (24 bands, 62 irreducible k-points) to 51 s (26 bands, 2,728 irreducible k-points) on 4 vCPUs (AMD EPYC), summing to 85 s.", "Together these used 4.9 vCPU-hours."]}}